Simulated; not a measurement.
{"formula": "PbCo2V2O8", "space_group": "I4_1cd", "property": "band gap and magnetic moments under pressure", "method": {"name": "r²SCAN+U (U = 2.3 eV on Co and 1 eV on V), from cells of slightly less and more volume with the shape and atoms relaxed, at 0 K", "program": "dft", "known_error": "In our tests of r²SCAN on nine mostly stiff crystals without moments, the gap's dE/d ln V was on average 1.0 eV from the measured one and its dE/dP 7 meV per GPa, though a soft crystal's error per GPa can be many times that, and those tests say nothing of a magnet's slopes."}, "notes": ["The slopes leave out spin–orbit coupling, which can change them.", "The remaining notes are on the crystal's structure and ground state.", "In our tests on oxides, the gap in r²SCAN with a U missed measured ones by 0.5 eV on average, and was about as often too wide as too narrow.", "r²SCAN+U can choose the wrong magnetic order, or give one to a crystal that really has none."], "structure": {"cell": {"a": 12.371, "c": 8.479}, "sites": [["Pb", "8a", 0, 0, 0], ["Co", "16b", 0.1678, 0.1718, 0.333], ["V", "16b", 0.0795, 0.2634, 0.9644], ["O", "16b", 0.0018, 0.1758, 0.3657], ["O", "16b", 0.0049, 0.3528, 0.5608], ["O", "16b", 0.1569, 0.1874, 0.0925], ["O", "16b", 0.1606, 0.3292, 0.8284]], "relaxed_in": "r²SCAN+U (U = 2.3 eV on Co and 1 eV on V)", "starting_structure": "a calculated one from the Materials Project"}, "values": {"gap_slope_with_pressure_meV_per_GPa": -21.4, "gap_slope_with_log_volume_eV": 1.93, "least_direct_gap_slope_with_log_volume_eV": 1.93, "log_moment_slope_with_log_volume": 0.07, "hydrostatic_bulk_modulus_GPa": 90.1}, "ground_state": {"method": "r²SCAN+U", "program": "dft", "energy_above_hull_meV_per_atom": 0, "band_gap_eV": 2.72, "band_gap_with_spin_orbit_eV": 2.66, "magnetic_order": "antiferromagnetic"}, "notes_on_the_results": {"notes": ["With 2% less and more volume (steps of 0.02 in ln V), and the shape and atoms relaxed, in the same magnetic order, the pressure changes by +1.87 and −1.73 GPa, which is a bulk modulus of 90.1 GPa. Each 1% of volume changes a by 0.32% and c by 0.35%.", "The r²SCAN+U gap changes by −38 meV when squeezed and by +39 meV when stretched, so dE/d ln V is 1.93 eV and dE/dP is −21.4 meV per GPa.", "The gap stays direct, so the least direct gap has nearly the same slope.", "The integral of the spin density's size, which is 0.45 μB per atom, changes by −0.15% when squeezed and by +0.14% when stretched, so d ln m/d ln V is 0.07."]}, "run_times": {"this_property": ["r²SCAN+U relaxation in a fixed cell, 5 runs (52 atoms, 81 k-points, spin-polarised): from 2.5 min (1 step) to 9.1 min (5 steps) on 16 vCPUs (Intel Xeon), summing to 31 min.", "r²SCAN+U single point with band energies, 3 runs (52 atoms, 81 k-points, bands at 12 k-points, spin-polarised): 72 s to 1.8 min each on 16 vCPUs, summing to 4.6 min.", "Together these used 9.5 vCPU-hours."]}}